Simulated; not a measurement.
{"formula": "ScPtAs", "space_group": "F-43m", "property": "plasma frequency and Fermi velocity", "method": {"name": "r²SCAN", "program": "The DFT code and BoltzTraP2 26.3.1", "known_error": "In our tests on 28 metals, its plasma frequencies missed the measured ones by 13% in the median and were mostly too high, most of all in the magnets Fe and FeSn, at 1.7 and 2.6 times the measured."}, "caution": "Some of these results are doubtful; see the notes after them.", "structure": {"cell": {"a": 6.131}, "sites": [["Sc", "4a", 0, 0, 0], ["Pt", "4c", 0.25, 0.25, 0.25], ["As", "4b", 0.5, 0.5, 0.5]], "relaxed_in": "r²SCAN", "starting_structure": "a calculated one from the Alexandria database"}, "values": {"plasma_frequency_eV": null, "rms_fermi_velocity_1e5_m_per_s": null, "resistivity_times_mean_free_path_1e-16_ohm_m2": null}, "ground_state": {"method": "r²SCAN", "program": "dft", "energy_above_hull_meV_per_atom": 16, "magnetic_order": "none"}, "notes_on_the_results": {"notes": ["BoltzTraP2 interpolated the bands from 752 irreducible k-points. The sums over the Fermi surface are at 300 K, without spin–orbit coupling. The plasma frequency is Drude's, unscreened. All electrons are taken to have one mean free path λ, which isn't calculated. Correlations that make electrons heavier are left out. The figures below failed a check, so they are only a guide, and aren't given as values.", "The plasma frequency is 0.19 eV in all directions. The root-mean-square velocity is 3.54 × 10⁵ m/s. On their own k-mesh, these sums have 0.002 states per eV and atom at the Fermi level.", "The resistivity times λ is 5700 × 10⁻¹⁶ Ω m² in all directions. A product of over 999 isn't given as a value, since it is only rough, and the k-mesh's noise can make it far too low.", "With under 0.02 states per eV and atom at the Fermi level the sums are unsure, since the k-meshes may miss or misjudge such small pockets of carriers. The valence and conduction bands overlap by next to nothing, if at all, so the number of carriers depends strongly on the temperature.", "A plasma frequency under 0.2 eV may be mostly the k-mesh's noise.", "The remaining notes are on the crystal's structure and ground state.", "Learned potentials relaxed some other structures of this formula and put them higher, and DFT didn't calculate them, so one may still be lower.", "The ground state's bands, in r²SCAN, touch or overlap only slightly, and that functional can close a real gap."]}, "run_times": {"this_property": ["r²SCAN single point with band energies, 7 runs (3 atoms, 9×9×9 k-mesh): from 6 s (bands at 56 k-points) to 13 s (bands at 752 k-points) on 4 vCPUs (AMD EPYC), summing to 59 s.", "BoltzTraP2, band interpolation and Boltzmann transport, 4 runs (3 atoms, 4 bands): from 5 s (286 irreducible k-points) to 12 s (752 irreducible k-points) on 4 vCPUs (AMD EPYC), summing to 31 s.", "Together these used 6.0 vCPU-minutes."]}}